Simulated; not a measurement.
{"formula": "Cs3Mn2Br7", "space_group": "I4/mmm", "property": "relaxed structure and formation energy", "method": {"name": "r²SCAN+U+rVV10 (U = 1.7 eV on Mn)", "program": "dft", "known_error": "On oxides and halides with a U in our tests, it missed measured formation enthalpies by 0.03 eV per atom and volumes by 2% on average. Its competing phases and elements may have used any of our builds. Put on one zero, their energies agreed within 0.13 meV per atom in nine of ten, but about one magnetic run in fifty ended in another state."}, "notes": ["A learned potential took the relaxation's first steps, and DFT finished it. No distortion of lower symmetry was looked for, except any that an order of spins or orbitals brings, so the crystal may be unstable against one.", "The hull is built from a list of measured and predicted phases of these elements, in the same method. Most of those were relaxed by a learned potential and then loosely by DFT, which in a few left the potential's cell as it was.", "The energies of the metals with a U, and of O₂, F₂ and Cl₂, each have a shift that is fitted to measured formation enthalpies.", "A label such as Cs1 counts that element's sites, in the structure's order.", "The formation energy is relative to bcc Cs, Mn's fitted energy and solid Br₂.", "Our list of phases has no other structure of this formula, so none was compared.", "Its gap is called direct or indirect in the zone of the magnetic cell, which is twice as large as the crystal's primitive cell and folds its bands.", "In our tests on five chlorides and bromides, the gap in r²SCAN with a U was up to 1.5 eV too narrow.", "r²SCAN+U+rVV10 can choose the wrong magnetic order, or give one to a crystal that really has none."], "structure": {"cell": {"a": 5.381, "c": 28.224}, "sites": [["Cs", "2a", 0, 0, 0], ["Cs", "4e", 0, 0, 0.1817], ["Mn", "4e", 0, 0, 0.4029], ["Br", "2b", 0, 0, 0.5], ["Br", "4e", 0, 0, 0.309], ["Br", "8g", 0, 0.5, 0.0935]], "relaxed_in": "r²SCAN+U+rVV10 (U = 1.7 eV on Mn)", "before_relaxation": {"source": "a calculated one from the Alexandria database", "space_group": "I4/mmm", "cell": {"a": 5.472, "c": 28.696}, "sites": [["Cs", "2a", 0, 0, 0], ["Cs", "4e", 0, 0, 0.1812], ["Mn", "4e", 0, 0, 0.4038], ["Br", "2b", 0, 0, 0.5], ["Br", "4e", 0, 0, 0.3116], ["Br", "8g", 0, 0.5, 0.0935]]}}, "values": {"formation_energy_eV_per_atom": -1.698, "energy_above_hull_meV_per_atom": 14, "band_gap_eV": 3.82, "gap_is_direct": false, "least_direct_gap_eV": 4.0, "density_g_per_cm3": 4.34, "volume_Å3_per_atom": 34.06, "magnetic_order": "antiferromagnetic", "kind_of_order_is_decided_in_this_method": true, "net_moment_μB_per_formula_unit": 0.0, "dimensions_of_bonding": 3, "is_polar": false, "nearest_neighbours_Å": {"Mn–Br": 2.65, "Cs–Br": 3.59}, "neighbours": {"Cs1": "12 Br (8 at 3.77 and 4 at 3.81 Å) [CsBr₁₂ cuboctahedron]", "Cs2": "9 Br (1 at 3.59, 4 at 3.67 and 4 at 3.81 Å)", "Mn": "6 Br (1 at 2.65, 4 at 2.69 and 1 at 2.74 Å) [MnBr₆ octahedron]", "Br1": "2 Mn at 2.74 Å (180° apart) and 4 Cs at 3.81 Å", "Br2": "1 Mn at 2.65 Å and 5 Cs (1 at 3.59 and 4 at 3.81 Å)", "Br3": "2 Mn at 2.69 Å (176° apart) and 4 Cs (2 at 3.67 and 2 at 3.77 Å)"}, "lowest_mixture_of_other_formulas": [{"formula": "CsMnBr3", "space_group": "P6_3/mmc", "share_of_atoms": 0.833, "formation_energy_eV_per_atom": -1.643, "structure_is_from": "the Materials Project"}, {"formula": "CsBr", "space_group": "Pm-3m", "share_of_atoms": 0.167, "formation_energy_eV_per_atom": -2.06, "structure_is_from": "the Materials Project"}], "energy_above_that_mixture_meV_per_atom": 14}, "notes_on_the_results": {"notes": ["Through its 6 Br, Mn shares corners with 5 Mn (Mn–Br–Mn 176 to 180°). That count leaves out Cs.", "The relaxed crystal is itself among the listed phases, one from Alexandria.", "Occupations of the d shells' natural orbitals, out of 1 for each spin, with U = 1.7 eV on Mn: Mn, majority 1.00 × 3, 0.99 × 2 and minority 0.10 × 2, 0.03 × 3."]}, "run_times": {"relaxation_and_ground_state": ["The learned potential PET-OMat, first guess at the structure, which DFT may not use (12 atoms): 14 s on 4 vCPUs (Intel Xeon).", "r²SCAN+U+rVV10 single point, 6 runs (12 atoms, spin-polarised): from 9 s (25 k-points) to 17 s (72 k-points, light settings) on 4 vCPUs (Intel Xeon), summing to 83 s.", "r²SCAN+U+rVV10 single point, 8 runs (spin-polarised): from 8 s (24 atoms, 18 k-points, light settings) to 18 s (24 atoms, 48 k-points) on 16 vCPUs (Intel Xeon), summing to 93 s.", "r²SCAN+U+rVV10 relaxation (12 atoms, 25 k-points, spin-polarised, 5 steps): 15 s on 16 vCPUs (Intel Xeon).", "r²SCAN+U+rVV10 single point with band energies, 4 runs (24 atoms, 48 k-points, spin-polarised): from 19 s (bands at 14 k-points) to 32 s (bands at 28 k-points) on 16 vCPUs (Intel Xeon), summing to 1.8 min.", "Together these used 64 vCPU-minutes."]}}